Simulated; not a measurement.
{"formula": "SrPd2SiAs", "space_group": "I4mm", "property": "Bader charges", "method": {"name": "r²SCAN, with Bader's analysis of the density", "program": "our DFT code", "known_error": "In our tests on over 100 crystals, our DFT code's and VASP's mean charges of an element differed by 0.01 e in the median, and by about 0.3 e at most, in perchlorates, where our DFT code's match a calculation with all the electrons."}, "notes": ["A Bader charge is not an oxidation state: in a salt it's usually smaller, and in an alloy it also counts how the atoms share the space.", "Our own script averages the atoms' charges, and gives any maximum of the density on a bond between two like atoms of a non-metal or metalloid to those atoms.", "Electrons between the atoms, as in an electride, count as an atom's unless the density has a maximum there."], "structure": {"cell": {"a": 4.317, "c": 10.198}, "sites": [["Sr", "2a", 0, 0, 0], ["Pd", "4b", 0, 0.5, 0.2457], ["Si", "2a", 0, 0, 0.6326], ["As", "2a", 0, 0, 0.3912]], "relaxed_in": "r²SCAN", "starting_structure": "a calculated one from the Open Quantum Materials Database"}, "values": {"mean_charges_e": {"Sr": 1.4, "Pd": -0.53, "Si": 0.39, "As": -0.75}, "mean_basin_volumes_Å3": {"Sr": 17.4, "Pd": 19.8, "Si": 15.4, "As": 22.5}}, "ground_state": {"method": "r²SCAN", "program": "our DFT code", "energy_above_hull_meV_per_atom": 87, "magnetic_order": "none"}, "run_times": {"this_property": ["Our DFT code, r²SCAN single point with Bader charges (5 atoms, 972 k-points): 33 s on 4 vCPUs (Intel Xeon)."]}}